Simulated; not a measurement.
{"formula": "La10Se19", "space_group": "P4_2/n", "property": "point defect", "of": {"defect": "F on Se's site", "site": ["Se", "2a", 0.25, 0.25, 0.25]}, "method": {"name": "DD-RSH-CAM supercell at one k-point, with the atoms held where r²SCAN+rVV10 left them after a search in PBEsol, and corrected for its size", "program": "VASP 6.6.1, with our DFT code for the band gap and the permittivities, and pydefect 0.10.1 for the correction", "known_error": "Seventeen donors' levels were 0.19 eV from measured ones on average, but the six deeper than 0.1 eV were 0.4 off and the worst 1.7."}, "notes": ["VASP then ran DD-RSH-CAM on four of the defect's structures and on the perfect cell, with the atoms held. Those are the states that were stable in r²SCAN or might become so, and the hybrid hasn't tested any other charge. The valence-band top is the perfect cell's highest level, moved by r²SCAN's step from its k-point to the true top, and the gap of 1.0 eV is DD-RSH-CAM's by our DFT code. DD-RSH-CAM's share of exact exchange falls from 100% at short range to 10% at long range, which is the inverse of the crystal's electronic permittivity, and is half way between at 0.4 Å.", "Only the nearest neighbours are listed, so longer bonds may be left out.", "A shallow level's depth isn't the hybrid's own, since the model takes its mass and permittivity from the study in r²SCAN."], "caution": "The crystal's structure or ground state is in some doubt; see the notes after the results.", "structure": {"origin_choice": 2, "cell": {"a": 9.462, "c": 17.107}, "sites": [["La", "4e", 0.75, 0.25, 0.1153], ["La", "8g", 0.043, 0.1528, 0.3795], ["La", "8g", 0.0543, 0.1482, 0.8964], ["Se", "2a", 0.25, 0.25, 0.25], ["Se", "4e", 0.75, 0.25, 0.4341], ["Se", "8g", 0.028, 0.6786, 0.2504], ["Se", "8g", 0.0486, 0.1522, 0.0736], ["Se", "8g", 0.0525, 0.1488, 0.5631], ["Se", "8g", 0.0708, 0.6145, 0.7492]], "relaxed_in": "r²SCAN+rVV10", "starting_structure": "a calculated one from the Materials Project"}, "values": {"host_band_gap_eV": 1.01, "stable_charges": [1, 0], "further_charges_may_be_stable": true, "transition_levels": [{"charges": "+1/0", "above_valence_band_eV": 1.0, "below_conduction_band_eV": 0.01, "kind": "shallow donor"}]}, "ground_state": {"method": "r²SCAN+rVV10", "program": "our DFT code", "energy_above_hull_meV_per_atom": 0, "magnetic_order": "none"}, "notes_on_the_results": {"notes": ["Charges from +1 to −1 were calculated, in a supercell of 58 atoms whose images lie 9.5 Å apart. There, at one mean-value k-point, away from Γ, VASP relaxed 13 defect structures with PBEsol, and then, with r²SCAN+rVV10, the best at each charge that the defect held. A relaxation stops, often at its first step in the second functional, once it is predicted to gain under 4 meV more in the first or 8 meV in the second, and that gain is counted. One that runs out of steps may have up to 50 meV left. The size correction (after Kumagai and Oba) uses a static permittivity of 16 to 29 by axis. Of three sites it is on the one that is lowest at a charge of +1, by 0.27 and 0.43 eV in PBEsol. Its other charges were started only there, and on another site its levels may differ. Of the six sites that Se has, only three were calculated.", "As the Fermi level rises through the gap, the defect's charge goes from +1 to 0. (+1/0) is shallow: no deeper state of its electron was found, and a hydrogen-like model with a calculated band mass of 0.43 free-electron masses binds it by roughly 0.01 eV. No negative state was found to be stable in the gap (but no starting structure put a second electron into the first one's distortion).", "Counting from the valence-band top, the study from r²SCAN+rVV10's energies, in HSE06's gap of 1.0 eV, has (+1/0) at 0.88 eV. That puts (+1/0) 0.17 eV below HSE06's conduction-band bottom. That study's energy at a charge of 0 isn't plain r²SCAN's, whose self-interaction tends to spread a carrier. The trapped electron's energy is taken from its orbital, as calculated in the same structure without that carrier. Not all of that study's levels are settled.", "At a charge of +1, it has 2 La at 2.36 Å and 6 Se at 3.08 to 3.33 Å, where Se had 4 La at 3.10 Å and 8 Se at 3.29 to 3.69 Å (of which 2 La are now 3.94 Å away and 2 Se are now 4.44 Å away), and lies 0.9 Å off the site.", "Much of the conduction-band bottom lies on La, whose 4f levels r²SCAN+rVV10 misplaces, so the defect's levels are less sure than usual. At a charge of −1 the extra electrons spread widely from each of the search's usual starting structures that settled in PBEsol, whose conduction band lies too low. So four distorted starting structures were relaxed again at a k-point where that band lies 0.37 eV higher. The lowest structure that kept those electrons localised was relaxed in r²SCAN+rVV10 at the usual k-point, and kept them there too.", "The remaining notes are on the crystal's structure and ground state.", "At its size, the gap in r²SCAN+rVV10 is typically 20 to 40% too narrow, by our tests, and can be under half the real one."]}, "run_times": {"this_property": ["Our DFT code, r²SCAN DFPT permittivity and Born charges with their ground state (58 atoms, 18 k-points, further k-points of its own for the field's response): 5.7 min on 16 vCPUs (AMD EPYC).", "Our DFT code, RPA@r²SCAN dielectric matrix at one q-point with its ground state (58 atoms, 1 k-point, 6,389 empty bands, 100 eV screening cutoff): 19 min on 16 vCPUs (AMD EPYC).", "Our DFT code, DD-RSH-CAM single point (58 atoms, 4 k-points): 12 min on 32 vCPUs (AMD EPYC).", "Our DFT code, DD-RSH-CAM's screened stand-in single point with band energies (58 atoms, 4 k-points, bands at 2 k-points): 42 min on 32 vCPUs (AMD EPYC).", "Our DFT code, r²SCAN single point, 2 runs (58 atoms): 16 s (8 k-points) and 30 s (36 k-points) on 16 vCPUs (AMD EPYC).", "Our DFT code, r²SCAN single point with band energies, 6 runs (58 atoms, 18 k-points): from 30 s (bands at 4 k-points) to 71 s (bands at 25 k-points) on 16 vCPUs, summing to 5.2 min.", "Our DFT code, HSE06 single point with band energies (58 atoms, 4 k-points, bands at 2 k-points): 34 min on 32 vCPUs (AMD EPYC).", "Our DFT code, r²SCAN DFPT Γ-point phonons, permittivity and Born charges with their ground state (58 atoms, 18 k-points, further k-points of its own for the field's response): 15 min on 16 vCPUs (AMD EPYC).", "pydefect, finite-size charge corrections, 18 runs: 2 to 6 s each on 4 vCPUs, summing to 50 s.", "Its runs, timed or not, include those on the perfect crystal, and the semilocal search for the defect's structures."]}}